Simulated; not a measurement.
{"formula": "Li2MgIrO4", "space_group": "P2/m", "property": "a calculation that gave no result", "of": {"calculation": "magnetocrystalline anisotropy", "settings": {"functional": "r2SCAN", "self-consistent": false}}, "method": {"name": "magnetocrystalline anisotropy, for the crystal as relaxed in r²SCAN", "program": "dft"}, "notes": ["The remaining notes are on the crystal's structure and ground state.", "Without a U, r²SCAN can turn an insulating oxide or halide with moments into a metal.", "The magnetic orders were compared without spin–orbit coupling, which is strong on Ir, and can change which is lowest.", "r²SCAN can give a metal moments that are too large, or that the real one lacks, and can choose the wrong order."], "caution": "The crystal's structure or ground state is in some doubt; see the notes after the results.", "structure": {"cell": {"a": 5.047, "b": 3.064, "c": 5.073, "beta": 108.69}, "sites": [["Li", "1a", 0, 0, 0], ["Li", "1f", 0, 0.5, 0.5], ["Mg", "1e", 0.5, 0.5, 0], ["Ir", "1g", 0.5, 0, 0.5], ["O", "2m", 0.2667, 0, 0.7565], ["O", "2n", 0.2732, 0.5, 0.2737]], "relaxed_in": "r²SCAN", "starting_structure": "a calculated one, made by putting other elements into a structure from the Materials Project or the Crystallography Open Database and relaxing it with the learned potential PET-OMat"}, "ground_state": {"method": "r²SCAN", "program": "dft", "energy_above_hull_meV_per_atom": 37, "magnetic_order": "ferromagnetic", "kind_of_order_is_decided_in_this_method": false}, "notes_on_the_results": {"notes": ["The anisotropy is not settled, since the spins' response to spin–orbit coupling could not be solved.", "The remaining notes are on the crystal's structure and ground state.", "The magnetic order is undecided, since the lowest states are too close to rank with confidence.", "Spin–orbit coupling takes the ground state's density of states at the Fermi level from 0.34 to 0.11 per eV per atom."]}, "run_times": {"this_calculation": ["r²SCAN single point with force-theorem magnetic anisotropy, stopped by an error (8 atoms, 540 k-points, spin-polarised): 15 s on 16 vCPUs (AMD EPYC)."]}}